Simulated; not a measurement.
{"formula": "CaTi2O5", "space_group": "C2", "property": "Seebeck coefficient against doping and temperature", "of": {"carriers": "holes"}, "method": {"name": "Boltzmann equation at a constant relaxation time, on r²SCAN's bands with spin–orbit coupling", "program": "The DFT code and BoltzTraP2 26.3.1", "known_error": "In our only tests with gaps over 1 eV in r²SCAN, on three oxides and TiCoSb, whose gaps reach 2.2 eV, it fell short of all 14 measured coefficients, typically by a third. Our checks add no k-points between the lines that a note describes, so a value can occasionally be off by several times what they show, above all where many bands cross near an edge, as in a supercell."}, "notes": ["Each mass is that of one parabolic band with as many holes and the same conductivity or Seebeck coefficient.", "While one sign of carrier conducts, the coefficient depends on how the relaxation time changes with energy, and not on its length. The second set of values has scattering in proportion to the density of states, which in doped crystals missed measurements by more, nearly always falling short, and sometimes had the wrong sign.", "The highest power factor is sought among the dopings of 10¹⁷ to 10²¹ per cm³ that give the coefficient the carriers' own sign, and leave the Fermi level within 0.5 eV of the gap.", "Doping only moves the Fermi level in the static crystal's bands, which is crude at 10²¹ per cm³. Phonon drag and polarons are left out, and whether the crystal can be so doped or so heated isn't calculated.", "The remaining notes are on the crystal's structure and ground state.", "The gap in r²SCAN is typically 20 to 30% too narrow, by our tests."], "caution": "Some of these results are doubtful; see the notes after them.", "structure": {"cell": {"a": 16.836, "b": 3.795, "c": 9.074, "beta": 100.66}, "sites": [["Ca", "2a", 0, 0, 0], ["Ca", "4c", 0.1613, 0.9964, 0.5229], ["Ti", "4c", 0.0404, 0.5142, 0.7061], ["Ti", "4c", 0.1551, 0.494, 0.1916], ["Ti", "4c", 0.2075, 0.4923, 0.8706], ["O", "2b", 0, 0.494, 0.5], ["O", "4c", 0.0448, 0.993, 0.7195], ["O", "4c", 0.0447, 0.4928, 0.1776], ["O", "4c", 0.1135, 0.4931, 0.9359], ["O", "4c", 0.1568, 0.4947, 0.6751], ["O", "4c", 0.1696, 0.9937, 0.1654], ["O", "4c", 0.1956, 0.4951, 0.3889], ["O", "4c", 0.2376, 0.993, 0.8936]], "relaxed_in": "r²SCAN", "starting_structure": "a guess, made by putting other elements into another crystal's structure, and relaxing or resizing it with learned potentials"}, "values": {"net_doping_per_cm3": [1e+18, 1e+19, 1e+20, 1e+21], "seebeck_coefficient_microvolt_per_K": {"300 K": [707, 509, 310, 105], "600 K": [744, 546, 347, 140], "900 K": [763, 565, 366, 160]}, "seebeck_coefficient_with_scattering_by_density_of_states_microvolt_per_K": {"300 K": [747, 548, 350, 147], "600 K": [789, 591, 391, 181], "900 K": [802, 603, 404, 193]}, "seebeck_coefficient_by_axis_microvolt_per_K": {"best conducting": {"300 K": [715, 517, 318, 110], "600 K": [749, 551, 351, 143], "900 K": [766, 568, 368, 161]}, "second": {"300 K": [637, 438, 237, 19], "600 K": [668, 469, 269, 54], "900 K": [690, 492, 292, 86]}, "third": {"300 K": [663, 465, 264, 36], "600 K": [680, 481, 280, 57], "900 K": [742, 544, 347, 185]}}, "conductivity_over_relaxation_time_1e18_per_ohm_m_s": {"300 K": [0.0045, 0.045, 0.45, 4.3], "600 K": [0.0043, 0.043, 0.43, 4.3], "900 K": [0.0043, 0.043, 0.43, 4.2]}, "conductivity_over_relaxation_time_by_axis_1e18_per_ohm_m_s": {"best conducting": {"300 K": [0.012, 0.12, 1.2, 12], "600 K": [0.012, 0.12, 1.2, 12], "900 K": [0.012, 0.12, 1.2, 12]}, "second": {"300 K": [0.0013, 0.013, 0.13, 0.62], "600 K": [0.00072, 0.0072, 0.068, 0.42], "900 K": [0.0005, 0.0049, 0.048, 0.33]}, "third": {"300 K": [5.4e-05, 0.00054, 0.0052, 0.034], "600 K": [3.4e-05, 0.00033, 0.0032, 0.022], "900 K": [2.6e-05, 0.00026, 0.0025, 0.019]}}, "fermi_level_below_the_valence_band_top_eV": {"300 K": [-0.16, -0.1, -0.04, 0.04], "600 K": [-0.36, -0.24, -0.12, 0.03], "900 K": [-0.56, -0.38, -0.2, 0.02]}, "conductivity_mass_in_electron_masses": {"300 K": [6.3, 6.3, 6.3, 6.5], "600 K": [6.5, 6.5, 6.5, 6.6], "900 K": [6.6, 6.6, 6.6, 6.6]}, "seebeck_mass_in_electron_masses": {"300 K": [5.2, 5.2, 5.1, 3.8], "600 K": [3.5, 3.5, 3.4, 2.8], "900 K": [2.7, 2.7, 2.7, 2.2]}, "highest_power_factor_over_relaxation_time_1e10_W_per_m_K2_s": {"300 K": 6.2, "600 K": 9.1, "900 K": 11}, "doping_at_that_power_factor_per_cm3": {"300 K": 4e+20, "600 K": 6e+20, "900 K": 7e+20}, "seebeck_coefficient_at_that_power_factor_microvolt_per_K": {"300 K": 182, "600 K": 187, "900 K": 188}, "gap_of_these_bands_eV": 2.51}, "ground_state": {"method": "r²SCAN", "program": "dft", "energy_above_hull_meV_per_atom": 44, "magnetic_order": "none"}, "notes_on_the_results": {"notes": ["The holes are so heavy that they may hop rather than move in bands, which the calculation assumes.", "The bands have a gap of 2.51 eV, against a gap of 2.51 eV without spin–orbit coupling.", "Within 0.3 eV of their top, the valence bands have maxima at the zone-boundary point k = (0.5, 0.5, −0.5) (one valley). Here k is in the reciprocal axes of the conventional cell. Valleys with a barrier of under 15 meV between them count as one. Where two bands cross, the interpolation can make the crossing look like a valley.", "The sums count the calculated bands' states within 1.2 eV of the band edges, with BoltzTraP2's limit on the Fermi function's argument (fd._FD_XMAX) set to 60. For the second set, our script finds the mean squared velocity at each energy in bins of 0.005 meV, on up to eight randomly shifted k-meshes.", "BoltzTraP2 interpolated the bands from 1,745 k-points that symmetry leaves distinct, and misses further points near the edges by about 1 meV. The crystal's lattice planes lie up to 8.9 Å apart, so each k-point near a band edge was put on a line of 16 across the zone, at right angles to those planes. As a check, the sums were repeated with lines of half as many, and with a Fourier series that is smoother from one line to the next, each time with other random shifts. That changes the given tables of Seebeck coefficients and conductivities by 1% or less, with a coefficient's size taken as at least 86 μV/K and at most 500.", "The values without an axis are for grains of all orientations side by side. In so low a symmetry the axes are the conductivity's principal ones, which are found anew at each doping and temperature. It can conduct under 5% as well along the second and along the third as it does at best, so the coefficient there is of little use.", "The remaining notes are on the crystal's structure and ground state.", "The crystal lies 44 meV per atom above another structure of this formula, one built by analogy with a form of CaGe₂O₅, in space group Pbam."]}, "run_times": {"this_property": ["r²SCAN+SOC single point with band energies, 4 runs (24 atoms, 36 k-points): from 17 s (bands at 5 k-points) to 2.9 min (bands at 95 k-points) on 16 vCPUs, summing to 4.9 min.", "r²SCAN+SOC single point with band energies, 8 runs (24 atoms, 36 k-points): from 2.8 min (bands at 193 k-points) to 7.4 min (bands at 194 k-points) on 16 vCPUs (Intel Xeon), summing to 32 min.", "BoltzTraP2, band interpolation and Boltzmann transport, 3 runs (24 atoms, 32 bands): from 30 s (885 irreducible k-points) to 39 s (1,745 irreducible k-points) on 4 vCPUs (AMD EPYC), summing to 1.7 min.", "BoltzTraP2, band interpolation and search for valleys (24 atoms, 32 bands, 204 irreducible k-points): 4 s on 4 vCPUs (AMD EPYC).", "Together these used 10 vCPU-hours."]}}